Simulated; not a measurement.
{"series": "Al(MeCp)I* → AlI* + (MeCp)* (MeCp is methylcyclopentadienyl, C6H7), on the clean faces of conductors", "what_changes": "the face", "about": "These values are gathered from the members' own records, and the series may have further members that aren't given here. A pair of members is compared in the methods that have both. The methods disagree on it if two put it in opposite orders, each by more than any stated margin, and it's otherwise too close to tell if one is within that margin. Signs are counted likewise. A percentage is null where the mean size is within the margin. Agreement between methods doesn't show that they're right.", "quantities": [{"quantity": "the reaction's energy, in eV"}, {"quantity": "the barrier, as the rise from the reactants to the highest of them, the top and the products, in eV", "methods_and_checks": ["Plane-wave PAW DFT. rev-vdW-DF2 made the structures and vibrations, from starts that learned potentials proposed, and r²SCAN+rVV10, optB88-vdW and RPBE are single points on those structures. optB88-vdW is close kin to rev-vdW-DF2, so their agreement shows little, and RPBE has no dispersion, so it binds large fragments too weakly. A star marks what is adsorbed. Each fragment is alone in its cell on a clean face, where a film that grows is crowded and rough. Energies are electronic, with no zero-point energy unless they say so. Against 15 barriers of small molecules on Ru, Rh, Ir and NiAl, derived from measurements (three are those of functionals that match molecular beams, one of them RPBE), the mean absolute error was 0.41 eV (46% of the mean size) in rev-vdW-DF2, 0.50 (55%) in r²SCAN+rVV10, 0.35 (39%) in optB88-vdW and 0.16 (18%) in RPBE. On average rev-vdW-DF2 put the 7 from the gas 0.56 eV (77%) too low, the 5 splittings on the surface 0.29 eV (31%) too low and the 3 recombinations 0.28 eV (22%) too high. In rev-vdW-DF2, 29 differences between them of over 0.2 eV (0.87 on average) were 58% off, and 86% had the right sign. So rev-vdW-DF2 missed our pass mark (0.2 eV and 25%, with differences under 50% off and 85% right in sign). RPBE met it. Trends between faces are barely tested. No measured case had a halogen, a precursor or a large ligand, or was on Mo or a silicide. In all 26 whole reactions that were checked against tabulated enthalpies (of metal halides, carbonyls and RuO₄), all four methods put the way from the gaseous precursor to the film too far uphill, by a mean 1.6 to 1.9 eV a molecule (47% to 57% of the mean size). Their spread doesn't show this error, and how it's shared among the steps is unknown."], "members": [{"member": "Al₃Sc(111)", "rev-vdW-DF2": 0.25, "r²SCAN+rVV10": 0.23, "optB88-vdW": 0.2, "RPBE": 0.35}, {"member": "D0₂₃-ZrAl₃(110)", "rev-vdW-DF2": 0.44, "r²SCAN+rVV10": 0.48, "optB88-vdW": 0.43, "RPBE": 0.44}]}]}